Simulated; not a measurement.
{"formula": "Sr2SnMoO6", "space_group": "P2_1/c", "property": "electric field gradients and quadrupole couplings", "method": {"name": "r²SCAN", "program": "dft", "known_error": "In our tests on 74 crystals, none a known magnet or with a U, 83 quadrupole couplings lay typically 10% from the measured ones, but small ones can be far off, and in four salts with nearly degenerate d orbitals Fe's Mössbauer splittings were mostly 1.6 to 3 times too large."}, "notes": ["The gradients are for atoms at rest. Vzz is the tensor's principal value of largest size. A coupling is the size of eQVzz/h, for the isotope's tabulated quadrupole moment Q (Stone, IAEA, INDC(NDS)-0833, 2021). A site's number counts its element's sites in the structure's order.", "Spin–orbit coupling is left out, which can move the gradients at and beside Sn. In our tests it moved some heavy elements' by next to nothing, and Bi's in Bi₂Se₃ by over half.", "The gradients are those of the magnetic state, whose order, uneven filling of the orbitals or slight distortion can give a site a gradient or an asymmetry that the structure's symmetry forbids. Where it makes a site's atoms differ, the largest is given. An NQR line leaves out the hyperfine field of that order, which would split it.", "The remaining notes are on the crystal's structure and ground state.", "r²SCAN can choose the wrong magnetic order, or give one to a crystal that really has none."], "caution": "The crystal's structure or ground state is in some doubt; see the notes after the results.", "values": {"sites": {"Sr": {"Vzz_1e21_V_per_m2": -5.03, "asymmetry": 0.19, "isotope": "87Sr", "quadrupole_coupling_size_MHz": 37.1, "highest_NQR_line_MHz": 6.17}, "Sn": {"Vzz_1e21_V_per_m2": -4.71, "asymmetry": 0.14}, "Mo": {"Vzz_1e21_V_per_m2": -9.74, "asymmetry": 0.12, "isotope": "95Mo", "quadrupole_coupling_size_MHz": 5.18, "highest_NQR_line_MHz": 1.55}, "O1": {"Vzz_1e21_V_per_m2": 8.38, "asymmetry": 0.05, "Vzz_axis": "towards a neighbouring Sn", "isotope": "17O", "quadrupole_coupling_size_MHz": 5.19, "highest_NQR_line_MHz": 1.56}, "O2": {"Vzz_1e21_V_per_m2": 6.37, "asymmetry": 0.52, "Vzz_axis": "towards a neighbouring Sn", "isotope": "17O", "quadrupole_coupling_size_MHz": 3.94, "highest_NQR_line_MHz": 1.13}, "O3": {"Vzz_1e21_V_per_m2": 6.26, "asymmetry": 0.6, "Vzz_axis": "towards a neighbouring Sn", "isotope": "17O", "quadrupole_coupling_size_MHz": 3.88, "highest_NQR_line_MHz": 1.1}}}, "structure": {"cell": {"a": 5.68, "b": 5.662, "c": 9.911, "beta": 124.86}, "sites": [["Sr", "4e", 0.2544, 0.0223, 0.7501], ["Sn", "2a", 0, 0, 0], ["Mo", "2d", 0.5, 0, 0.5], ["O", "4e", 0.1793, 0.0136, 0.2466], ["O", "4e", 0.2651, 0.7207, 0.037], ["O", "4e", 0.3166, 0.2264, 0.0352]], "relaxed_in": "r²SCAN", "starting_structure": "a calculated one from the Alexandria database"}, "ground_state": {"method": "r²SCAN", "program": "dft", "energy_above_hull_meV_per_atom": 83, "magnetic_order": "ferromagnetic", "kind_of_order_is_decided_in_this_method": false}, "notes_on_the_results": {"notes": ["By Löwdin's projections, O1's p orbital along the axis of Vzz holds 1.54 electrons, and the two across it 1.75 each on average; O2's p orbital along the axis of Vzz holds 1.56 electrons, and the two across it 1.73 each on average; O3's p orbital along the axis of Vzz holds 1.56 electrons, and the two across it 1.73 each on average. These counts move charge from anions to cations, so they compare only between sites with like neighbours, and to about 0.03 electron. In our tests such counts followed large changes of a gradient, but not always those of about 10%.", "The remaining notes are on the crystal's structure and ground state.", "The magnetic order is undecided, since the lowest states are too close to rank with confidence.", "The gap depends on the order: in r²SCAN and on the same k-points, another state, with opposed spins and no net moment, has a gap of 0.39 eV.", "Without a U, the gap in r²SCAN of a compound with moments on an open d shell can be several times too narrow."]}, "run_times": {"this_property": ["r²SCAN single point with electric field gradients, 2 runs (20 atoms, spin-polarised): 54 s (350 k-points) and 95 s (756 k-points) on 16 vCPUs (AMD EPYC).", "r²SCAN single point (20 atoms, 360 k-points, spin-polarised): 71 s on 16 vCPUs (AMD EPYC).", "Together these used 59 vCPU-minutes."]}}